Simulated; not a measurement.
{"formula": "Mn3Ir", "space_group": "Pm-3m", "property": "dilute substitutional solute", "of": {"solute": "Cu"}, "method": {"name": "r²SCAN supercell, relaxed in a fixed cell and corrected for its strain", "program": "dft", "known_error": "In pure non-magnetic metals, plain r²SCAN missed 22 measured heats of solution by 0.13 eV on average and up to 0.5, 32 changes of volume by 0.6 Å³ and up to 3.8, with transition metals' the worst, and 18 bindings with a vacancy by 0.07 eV and up to 0.2, and all three heats at saturation were 0.3 to 0.7 eV too high; no compound was checked; no magnet was checked in this functional."}, "notes": ["One atom of Cu took the place of one of Ir or Mn in a ferrimagnetic supercell of 64 atoms that repeats every 10.7 Å, and the atoms were relaxed in the fixed cell. Each of three unlike sites was calculated.", "No site between the atoms was calculated. Each relaxation kept its starting symmetry, so a lower form with less would have been missed. Zero-point motion and the entropy of vibrations are left out.", "The values leave out spin–orbit coupling.", "The remaining notes are on the crystal's structure and ground state.", "r²SCAN can give a metal moments that are too large, or that the real one lacks, and can choose the wrong order.", "r²SCAN's large moments on Mn made several metals' volumes over 5% too large in our tests."], "caution": "The crystal's structure or ground state is in some doubt; see the notes after the results.", "values": {"replaces": "Ir", "heat_of_solution_from_its_element_eV": 0.0, "chemical_potential_of_the_replaced_atom_for_that_heat_from_its_element_eV": -1.45, "replaces_at_saturation": "Mn", "heat_of_solution_at_saturation_eV": 0.09, "change_of_volume_Å3_per_solute_atom": -0.3}, "structure": {"cell": {"a": 3.817}, "sites": [["Mn", "3c", 0, 0.5, 0.5], ["Ir", "1a", 0, 0, 0]], "relaxed_in": "r²SCAN", "starting_structure": "a calculated one from the Alexandria database"}, "ground_state": {"method": "r²SCAN", "program": "dft", "energy_above_hull_meV_per_atom": 0, "magnetic_order": "ferrimagnetic"}, "notes_on_the_results": {"notes": ["Its heat of solution on Ir is 0.00 eV, counted from fcc Cu (space group Fm-3m). That is for the growth of the host that favours the solute most, with a chemical potential, counted from the element at 0 K, of −1.45 eV for Ir, in equilibrium with elemental Mn. It would be 0.09 eV on Mn and 0.53 eV on Mn, in the growth that favours each. At saturation the heat on Mn is 0.09 eV, with chemical potentials, counted from the elements at 0 K, of 0.00 eV for Cu and −0.23 eV for Mn, in equilibrium with elemental Cu and solid Mn₂Ir from Alexandria. The higher that is, the less dissolves.", "Relaxing moves the nearest atoms: 12 Mn by under 0.01 Å on average. By the cell's stress and the host's bulk modulus, each atom of Cu would shrink the crystal by 0.3 Å³, or 2% of a mean atom's volume. The Cu has next to no moment. It changes the crystal's net moment by −0.47 μB.", "The remaining notes are on the crystal's structure and ground state.", "A non-collinear magnetic order, of which none was calculated, is likely to be lower.", "In its magnetic order, a distortion strains the crystal by up to 2.2%, which is averaged out in the structure that is given."]}, "run_times": {"this_property": ["Choice of a supercell: 3 s on 16 vCPUs (AMD EPYC).", "r²SCAN single point, 3 runs (4 atoms, 3,072 k-points, spin-polarised): 15 to 20 s each on 4 vCPUs (AMD EPYC), summing to 51 s.", "r²SCAN single point, 9 runs (64 atoms, spin-polarised): from 30 s (16 k-points) to 4.3 min (192 k-points) on 16 vCPUs (AMD EPYC), summing to 16 min.", "r²SCAN relaxation in a fixed cell, 6 runs (64 atoms, 16 k-points, spin-polarised, 4 steps): 49 to 73 s each on 16 vCPUs, summing to 6.2 min.", "Together these used 5.9 vCPU-hours.", "Its runs, timed or not, include those on the perfect crystal, but not any shared ones behind its elements' energies and its competing phases."]}}